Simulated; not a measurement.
{"formula": "Zn2OS", "space_group": "I-42d", "property": "relaxed structure and formation energy", "method": {"name": "r²SCAN", "program": "dft", "known_error": "On compounds other than oxides and halides in our tests, it missed measured formation enthalpies by 0.06 eV per atom and volumes by 1.6% on average. Its competing phases and elements may have used any of our builds. Put on one zero, their energies agreed within 0.13 meV per atom in nine of ten, but about one magnetic run in fifty ended in another state."}, "notes": ["A learned potential took the relaxation's first steps, and DFT finished it. No distortion of lower symmetry was looked for, except any that an order of spins or orbitals brings, so the crystal may be unstable against one.", "The hull is built from a list of measured and predicted phases of these elements, in the same method. Most of those were relaxed by a learned potential and then loosely by DFT, which in a few left the potential's cell as it was.", "The formation energy is relative to hcp Zn, O₂ molecules and orthorhombic S₈.", "Our list of phases has no other structure of this formula, so none was compared.", "The gap of an oxide of Zn, Cd, In or tetravalent Sn in r²SCAN is often half the real one."], "structure": {"cell": {"a": 4.958, "c": 9.901}, "sites": [["Zn", "8d", 0.1943, 0.25, 0.125], ["O", "4a", 0, 0, 0], ["S", "4b", 0, 0, 0.5]], "relaxed_in": "r²SCAN", "before_relaxation": {"source": "a calculated one from the Open Quantum Materials Database", "space_group": "I-42d", "cell": {"a": 4.99, "c": 9.981}, "sites": [["Zn", "8d", 0.1963, 0.25, 0.125], ["O", "4a", 0, 0, 0], ["S", "4b", 0, 0, 0.5]]}}, "values": {"formation_energy_eV_per_atom": -1.244, "energy_above_hull_meV_per_atom": 65, "cohesive_energy_eV_per_atom": 3.43, "band_gap_eV": 1.72, "gap_is_direct": true, "least_direct_gap_eV": 1.72, "density_g_per_cm3": 4.88, "volume_Å3_per_atom": 15.21, "magnetic_order": "none", "dimensions_of_bonding": 3, "is_polar": false, "nearest_neighbours_Å": {"Zn–O": 2.0, "Zn–S": 2.32}, "neighbours": {"Zn": "2 O at 2.00 Å (122° apart) and 2 S at 2.32 Å [ZnO₂S₂ tetrahedron, angles 98 to 122°]", "O": "4 Zn at 2.00 Å", "S": "4 Zn at 2.32 Å"}, "shortest_distances_of_other_pairs_Å": {"Zn–Zn": 3.14}, "lowest_mixture_of_other_formulas": [{"formula": "ZnO", "space_group": "P6_3mc", "share_of_atoms": 0.5, "formation_energy_eV_per_atom": -1.636, "structure_is_from": "the Materials Project"}, {"formula": "ZnS", "space_group": "F-43m", "share_of_atoms": 0.5, "formation_energy_eV_per_atom": -0.982, "structure_is_from": "the Materials Project"}], "energy_above_that_mixture_meV_per_atom": 65}, "measured": ["Measured on ZnO0.5S0.5 (alloy): band gap 2.6 eV (films by pulsed laser deposition and ALD).", "Measured on ZnO0.5S0.5 (alloy): band gap 2.6 eV (film)."], "notes_on_the_results": {"notes": ["Through its 2 O and 2 S, Zn shares corners with 12 Zn (Zn–O/S–Zn 104 to 115°).", "No moments survive from a start with parallel spins.", "The band gap is direct, at Γ."]}, "run_times": {"relaxation_and_ground_state": ["The learned potential PET-MAD, first guess at the structure, which DFT may not use (8 atoms): 10 s on 4 vCPUs (AMD EPYC).", "r²SCAN single point, 2 runs (8 atoms): 6 s (75 k-points, spin-polarised) and 11 s (400 k-points) on 4 vCPUs (Intel Xeon).", "r²SCAN relaxation (8 atoms, 75 k-points, 4 steps): 7 s on 4 vCPUs (Intel Xeon 6975P-C).", "r²SCAN single point with band energies, 2 runs (8 atoms, 75 k-points): 3 s (bands at 3 k-points) and 13 s (bands at 61 k-points) on 4 vCPUs.", "Together these used 3.3 vCPU-minutes."]}}